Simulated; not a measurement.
{"fragment": "CuI", "formula": "CuI", "face": "Cu(111)", "about": "Part of a network of reactions for the thermal atomic layer deposition of Cu on itself. The slab was cut from the crystal at rev-vdW-DF2's lattice (a = 3.608 Å), and is 6.2 Å thick, with its lowest 50% of atoms held. In rev-vdW-DF2's tests of this slab with Cl, CO and an adatom, a finer k-mesh than the energies' moved an energy of adsorption by up to 0.02 eV (1.4%), a wider cell (where the site was the same) by 0.03 eV (2.2%), and more held layers by 0.04 eV (3.0%), where the percentages are of those energies' mean size.", "method": "Plane-wave PAW DFT. rev-vdW-DF2 made the structures and vibrations, from starts that learned potentials proposed, and r²SCAN+rVV10, optB88-vdW and RPBE are single points on those structures. optB88-vdW is close kin to rev-vdW-DF2, so their agreement shows little, and RPBE has no dispersion, so it binds large fragments too weakly. A star marks what is adsorbed. Each fragment is alone in its cell on a clean face, where a film that grows is crowded and rough. Energies are electronic, with no zero-point energy unless they say so. The slab is Cu64, with its lowest 32 atoms held, in a cell of 0.90 nm² by 22.5 Å, with a dipole correction. Its k-mesh is 2×2 shifted for structures and 4×4 shifted for energies, which are extrapolated from a Gaussian smearing of 0.2 eV. Each energy had a search for lower electronic states. rev-vdW-DF2's also tested for a magnet, and the other methods have spin only where it found one. Free molecules and solids were relaxed in rev-vdW-DF2 too, in cells and meshes of their own, and each method has one cutoff for them and the slab. Atoms count as bonded within 1.22 times the sum of their covalent radii plus 0.1 Å, and hollows of different stacking aren't told apart. Wavenumbers are with the slab held still, so by the reduced mass the stretch of a bond to one of its atoms is too low, by up to about half where that atom is much the lighter.", "search": "The learned potential PET-MAD relaxed 40 starts, which were made by bringing the free molecule down onto the face, and as that could put its centre on the slab, 24 more that were docked. It then tried 16 changes to the lowest. Another learned potential relaxed 48 more starts. DFT relaxed 3 of the proposed structures.", "known_errors": ["Against 9 binding energies of H, O and small molecules on Ru, Rh and Ir, derived from measurements, the mean absolute error was 0.33 eV (29% of the mean size) in rev-vdW-DF2, 0.49 (43%) in r²SCAN+rVV10, 0.33 (29%) in optB88-vdW and 0.29 (25%) in RPBE. In rev-vdW-DF2, all of them were too strong. RPBE's error is mostly that of NH₃ and two alkanes, which it binds too weakly or not at all. In rev-vdW-DF2, 7 differences between them of over 0.2 eV (0.61 on average) were 25% off, and 100% had the right sign. So rev-vdW-DF2 missed our pass mark (0.2 eV and 25%, with differences under 50% off and 85% right in sign). Trends between faces are barely tested. No measured case had a halogen, a precursor or a large ligand, or was on Mo or a compound.", "In all 26 whole reactions that were checked against tabulated enthalpies (of metal halides, carbonyls and RuO₄), all four methods put the way from the gaseous precursor to the film too far uphill, by a mean 1.6 to 1.9 eV a molecule (47% to 57% of the mean size). Their spread doesn't show this error, and how it's shared among the steps is unknown.", "A random 75 early fragments were searched again, about three times as hard and from another seed. In rev-vdW-DF2 that found a state over 0.1 eV lower (3% of a mean formation energy) in 6 of them, by at most 0.8 eV. The larger ones among them had had about 50 to 65 starts on PET-MAD, where later ones have 112."], "first_starts_that_became_something_else_on_PET-MAD": {"Cu* + I*": 3}, "adsorption_energy_eV": {"reaction": "CuI(g) → CuI*", "rev-vdW-DF2": -2.61, "r²SCAN+rVV10": -3.13, "optB88-vdW": -2.61, "RPBE": -1.72, "range": "1.41 eV, 56% of their mean size (0.52 eV without RPBE)", "signs": "agree"}, "formation_energy_eV": {"reaction": "Cu(solid) + HI(g) → CuI* + 0.5 H2(g)", "rev-vdW-DF2": -0.95, "r²SCAN+rVV10": -1.12, "optB88-vdW": -1.02, "RPBE": -0.54, "range": "0.58 eV, 64% of their mean size (0.17 eV without RPBE)", "signs": "agree"}, "desorption": {"about": "Whole, by detailed balance with an ideal gas, assuming that every collision sticks with no barrier, on 15 sites a nm². It may react sooner. The adsorbate's atoms vibrate harmonically on a rigid slab, with imaginary modes and those under 50 cm⁻¹ raised to that, which understates the entropy of what is loosely bound.", "°C": [200, 300, 400], "rev-vdW-DF2_zero_point_change_on_adsorbing_eV": 0.02, "free_energy_of_adsorption_at_10_Pa_eV": {"rev-vdW-DF2": [-1.41, -1.18, -0.94], "r²SCAN+rVV10": [-1.93, -1.69, -1.46], "optB88-vdW": [-1.41, -1.17, -0.94], "RPBE": [-0.53, -0.29, -0.05]}, "log10_rate_constant_per_s": {"rev-vdW-DF2": [-11.3, -6.6, -3.3], "r²SCAN+rVV10": [-16.8, -11.2, -7.2], "optB88-vdW": [-11.3, -6.6, -3.3], "RPBE": [-1.8, 1.2, 3.3], "range": [15.0, 12.4, 10.5], "range_without_RPBE": [5.5, 4.6, 3.9]}}, "in_rev-vdW-DF2": {"bonded": "Cu to 3 Cu; I to 2 Cu", "bonds_to_the_slab_Å": {"Cu1–Cu(s)": [2.36, 2.42, 2.45], "I2–Cu(s)": [2.74, 2.88]}, "own_bonds_Å": {"Cu1–I2": 2.59}, "bader_charge_e": -0.14, "bader_charges_e": {"Cu1": 0.12, "I2": -0.26}, "work_function_eV": {"clean": 5.02, "with_it": 4.77}, "d_band_centre_of_the_bonded_atoms_when_clean_eV": -2.44, "largest_move_of_a_slab_atom_Å": 0.12, "wavenumbers_cm-1": "27 43 70 82 147 175", "structure_Å": "Cu1 0.00 0.00 1.85; I2 -1.00 -2.31 2.50; Cu(s) -1.21 -0.56 -0.10; Cu(s) 1.42 -0.56 -0.02; Cu(s) 0.13 1.65 0.05; Cu(s) -2.45 -2.80 0.06; Cu(s) 0.14 -2.80 0.05"}, "run_times": ["a search for a fragment's poses with the learned potential PET-MAD (66 atoms): 137 s on 16 vCPUs (AMD EPYC).", "relaxations with a learned potential, and not DFT (66 atoms): 6 s on one shared H100.", "rev-vdW-DF2 relaxation of a slab, 4 runs (64 to 66 atoms): 33 to 305 s each on 16 vCPUs (AMD EPYC, Intel Xeon).", "rev-vdW-DF2 single point on a slab, with a search for lower electronic states, 3 runs (64 to 66 atoms): 61 to 339 s each on 16 vCPUs (AMD EPYC, Intel Xeon).", "r²SCAN+rVV10 single point on a slab, with a search for lower electronic states, 2 runs (64 to 66 atoms): 143 to 156 s each on 16 vCPUs (AMD EPYC).", "optB88-vdW single point on a slab, with a search for lower electronic states, 2 runs (64 to 66 atoms): 51 to 59 s each on 16 vCPUs (AMD EPYC).", "RPBE single point on a slab, with a search for lower electronic states, 2 runs (64 to 66 atoms): 42 to 139 s each on 16 vCPUs (AMD EPYC, Intel Xeon).", "rev-vdW-DF2 force constants of an adsorbate by finite differences in the DFT code (66 atoms): 193 s on 16 vCPUs (AMD EPYC)."]}